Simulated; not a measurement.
{"formula": "La4As2O3S6", "space_group": "Iba2", "property": "large polarons", "method": {"name": "r²SCAN, by Fröhlich's model and Feynman's solution of it, from the band masses, the Born charges and the vibrations at Γ", "program": "dft", "known_error": "In our tests on six simple semiconductors and halides, the electrons' coupling lay within 20% of the value that follows from measurements in five (listed by Devreese, arXiv:cond-mat/0004497) and was half of it in CuCl (whose measured phonon we took from memory), and holes, edges of d or f bands and compounds of Pb, Bi or Po weren't tested."}, "notes": ["Spin–orbit coupling is left out. Where an edge is made of the levels of As, other than s levels, it can change that carrier's mass severalfold, and the other values change with the mass.", "Masses are in electron masses, at the polar phonons' energy from each band edge, and α is the Fröhlich coupling. The model leaves out short-range forces, which can trap a carrier whatever its α.", "Here k is in the reciprocal vectors of the cell that is given.", "The remaining notes are on the crystal's structure and ground state.", "The gap in r²SCAN is typically 20 to 30% too narrow, by our tests."], "structure": {"cell": {"a": 12.142, "b": 19.193, "c": 5.887}, "sites": [["La", "8c", 0.101, 0.0745, 0.0004], ["La", "8c", 0.1082, 0.2212, 0.5], ["As", "8c", 0.1259, 0.3939, 0.1117], ["O", "4a", 0, 0, 0.2569], ["O", "8c", 0.0004, 0.1559, 0.7553], ["S", "8c", 0.1325, 0.2784, 0.0021], ["S", "8c", 0.1605, 0.3757, 0.48], ["S", "8c", 0.202, 0.0758, 0.4996]], "relaxed_in": "r²SCAN", "starting_structure": "a calculated one from the Materials Project"}, "values": {"electron_frohlich_coupling": 2.09, "electron_polaron_binding_meV": 87, "electron_polaron_mass_m_e": 1.4, "hole_frohlich_coupling": 2.73, "hole_polaron_binding_meV": 115, "hole_polaron_mass_m_e": 3.2, "mean_longitudinal_polar_phonon_meV": 41}, "ground_state": {"method": "r²SCAN", "program": "dft", "energy_above_hull_meV_per_atom": 0, "magnetic_order": "none"}, "notes_on_the_results": {"notes": ["ε∞ is 5.32 and ε₀ is 13.4, and 1/ε∞ − 1/ε₀, as a mean over directions, is 0.113. The longitudinal polar modes that screen most lie between 17 and 60 meV. One mean stands for them only roughly.", "Electrons, at the zone-boundary point k = (0, 1, 0): the conductivity mass is 0.94, and α uses ⟨√m⟩² = 0.96. Summed over the polar modes, α is 2.09, and with a mean phonon of 41 meV the length √(ħ/2mω) is 9.9 Å. The polaron is bound by 87.3 meV, and its mass is 1.4.", "Holes, at Γ: the conductivity mass is 1.8, and α uses ⟨√m⟩² = 1.6. Summed over the polar modes, α is 2.73, and with a mean phonon of 41 meV the length √(ħ/2mω) is 7.6 Å. The polaron is bound by 115 meV, and its mass is 3.2.", "Each band within 0.12 eV of an edge is calculated out to 0.4 Å⁻¹ from it, and interpolated smoothly between the calculated directions. The conductivity mass is from the carriers' mean squared speed in those bands, by Boltzmann's weights. Their kT is set to two fifths of the phonons' energy, so that a parabolic band's current would be carried at that energy.", "For the coupling and the range of masses, a band is taken as a parabola in each direction, which understates α and the polaron's mass where it flattens further out. Where it doesn't reach the phonons' energy, the parabola is fitted where it comes nearest to that, and is rough. In the coupling, a split-off band counts by its Boltzmann factor at 300 K, or is left out if it's over 0.04 eV away and flat in some direction. A polaron's mass is the conductivity mass times the factor that Feynman's whole solution gives for the ellipsoid that best fits its band."]}, "run_times": {"this_property": ["r²SCAN DFPT Γ-point phonons, permittivity and Born charges with their ground state (30 atoms, 24 k-points, further k-points of its own for the field's response): 3.3 min on 16 vCPUs (Intel Xeon).", "r²SCAN single point with band energies, 2 runs (30 atoms, 16 k-points, bands at 56 k-points): 63 to 70 s each on 16 vCPUs (Intel Xeon).", "Together these used 88 vCPU-minutes."]}}